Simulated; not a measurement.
{"formula": "ZnGa2Se4", "space_group": "I-4", "property": "relaxed structure and ground state", "method": {"name": "r²SCAN+D4", "program": "dft", "in_general": "The crystal is relaxed with density functional theory in a plane-wave PAW code, using r²SCAN+D4, with spin. That is r²SCAN, a meta-GGA functional, with the D4 correction for dispersion forces. DFT starts from a learned potential's guess (PET-MAD or PET-OMat) where that lies near the starting structure, and from the starting structure too where the guess goes far. A few collinear magnetic orders are tried wherever a moment survives, and the relaxation keeps the starting symmetry unless such an order lowers it. All this is at 0 K, for perfectly ordered crystals, without zero-point energy, spin–orbit coupling or a Hubbard U. D4 adds an attraction between pairs of atoms, whose strength goes by their elements, their numbers of neighbours and their estimated charges, and a term for triples. For many elements the pairs' strength can change abruptly with the number of neighbours, which put steps of up to 40 meV per atom in the energies of their measured crystals as we scaled the cells. Such steps turned up with Be, Na, Mg, K, Ca, Cr, Mn, Fe, Co, Ni, Rb, Sr, Tc, Ru, Pd, In, Sn, Cs, Ba, Eu, Re, Os, Tl and Pb, though seldom with some of them. Smaller ones, of up to about 7 meV per atom, also turned up with some of the other elements, most often Mo and W."}, "structure": {"cell": {"a": 5.535, "c": 10.873}, "sites": [["Zn", "2a", 0, 0, 0], ["Ga", "2b", 0, 0, 0.5], ["Ga", "2c", 0, 0.5, 0.25], ["Se", "8g", 0.2346, 0.2588, 0.633]], "relaxed_in": "r²SCAN+D4", "starting_structure": "a calculated one from the Materials Project", "before_relaxation": {"space_group": "I-4", "cell": {"a": 5.561, "c": 10.953}, "sites": [["Zn", "2a", 0, 0, 0], ["Ga", "2b", 0, 0, 0.5], ["Ga", "2c", 0, 0.5, 0.25], ["Se", "8g", 0.2357, 0.2572, 0.6322]]}}, "values": {"volume_Å3_per_atom": 23.79, "density_g_per_cm3": 5.19, "formation_energy_eV_per_atom": -0.768, "band_gap_eV": 2.1, "least_direct_gap_eV": 2.1, "magnetic_order": "none"}, "notes_on_the_results": {"notes": ["Relaxed ZnGa₂Se₄: space group I-4, 7 atoms in the primitive cell, 23.79 Å³ per atom, 5.19 g/cm³", "Neighbours: Zn has 4 Se at 2.46 Å [ZnSe₄ tetrahedron]. Ga1 has 4 Se at 2.41 Å [GaSe₄ tetrahedron]. Ga2 has 4 Se at 2.41 Å [GaSe₄ tetrahedron, angles 106 to 116°]. Se has 2 Ga at 2.41 Å and 1 Zn at 2.46 Å. The shortest Zn–Ga distance is 3.88 Å and Ga–Ga 3.88 Å.", "Formation energy: −0.768 eV per atom, from hcp Zn (space group P6_3/mmc), α-Ga (space group Cmce) and trigonal Se (space group P3_121).", "Magnetism: no moments survive from a start with parallel spins.", "Band gap (r²SCAN+D4): 2.10 eV, direct, at Γ."]}, "run_times": {"this_calculation": ["r²SCAN+D4 single point, 2 runs (7 atoms): 7 s (245 k-points) and 13 s (4×4×4 k-mesh, spin-polarised) on 4 vCPUs.", "r²SCAN+D4 relaxation (7 atoms, 4×4×4 k-mesh, 5 steps): 14 s on 4 vCPUs (Intel Xeon).", "r²SCAN+D4 single point with band energies, 2 runs (7 atoms, 4×4×4 k-mesh): 5 s (bands at 28 k-points) and 9 s (bands at 80 k-points) on 4 vCPUs (AMD EPYC).", "Together these used 3.2 vCPU-minutes."]}}